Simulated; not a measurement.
{"formula": "MgIn2Ge", "space_group": "P4/mmm", "property": "optical response and colour of a metal", "method": {"name": "r²SCAN", "program": "dft", "known_error": "In our tests on 21 metals, its reflectance near 633 nm missed the measured one by 4 percentage points in the median, but by 19 to 28 in copper, TiN and AuAl₂, and in an earlier test by 38 in VN."}, "notes": ["The spectrum is that of independent particles, without local fields or spin–orbit coupling. The free electrons' damping isn't calculated, but taken as 0.1 eV. The transitions between bands are smeared by 0.1 eV, and their lifetimes, which would smooth peaks and dips, are left out.", "A reflectance is a flat surface's at normal incidence, and the colour is that of its mirror reflection in daylight. They and ε are means over polarisations. The film is free-standing and has that mean ε, and the sunlight is AM1.5G. The sphere is far smaller than the wavelength, and a value for a range is a mean over photon energy.", "The lowest plasmon is taken as the first energy at which ε₁ rises through zero with an ε₂ under 2, or under 5 if that zero is sharp. The strongest peak of energy loss can lie far higher. Over 8 eV ε₁ often grazes zero, so the plasmon can be many eV wide, and another zero could have counted. Its energy hasn't been tested against measurement."], "values": {"unscreened_plasma_energy_of_free_electrons_eV": 9.18, "least_unscreened_plasma_energy_over_polarisations_eV": 8.82, "polarisation_of_plasmon_and_onset": "along c", "lowest_plasmon_eV": 12.37, "interband_onset_eV": null, "reflectance_percent": {"450 nm": 83, "550 nm": 81, "633 nm": 81, "650 nm": 82}, "permittivity_at_633_nm": {"ε1": -29, "ε2": 23}, "interband_ε2": {"0.5 eV": 69, "0.75 eV": 70, "1 eV": 65, "1.25 eV": 38, "1.5 eV": 26, "2 eV": 21, "3 eV": 9.3, "5 eV": 2.0}, "plasmonic_quality_−ε1/ε2_at_633_nm": 1.3, "colour_CIELAB": {"L*": 92, "a*": 0, "b*": -1, "C*": 1}, "sunlight_absorbed_by_an_opaque_piece_percent": 15, "daylight_through_a_10_nm_film_percent": 13, "width_of_hyperbolic_range_eV": 0.0, "absorption_of_a_small_sphere_in_water_um2_per_um3": {"400 to 700 nm": 6.4, "700 to 1350 nm": 1.4}, "mean_interband_ε2_from_800_to_2500_nm": 53}, "structure": {"cell": {"a": 4.361, "c": 4.689}, "sites": [["Mg", "1a", 0, 0, 0], ["In", "2e", 0, 0.5, 0.5], ["Ge", "1c", 0.5, 0.5, 0]], "relaxed_in": "r²SCAN", "starting_structure": "a calculated one from the Alexandria database"}, "ground_state": {"method": "r²SCAN", "program": "dft", "energy_above_hull_meV_per_atom": 179, "magnetic_order": "none"}, "notes_on_the_results": {"notes": ["The free electrons' plasma energy is 9.18 eV (8.8 across c and 9.8 along c). The plasmon is given for light polarised along c, where the crystal conducts best. With the transitions between bands, the lowest plasmon lies at 12.37 eV, where that polarisation's ε₁ rises through zero and ε₂, with the free electrons' part, is 0.12.", "For light polarised along c, the ε₂ of the transitions between bands is already over 1 at 0.3 eV, the lowest energy that is looked at, so no onset is given. A clear window, in which it stays under 1 just above the plasmon, is looked for only where the plasmon lies under 5 eV.", "At 633 nm, by axis, ε is −25 + 26i across c and −37 + 16i along c. Depending on the polarisation, it reflects 78% across c and 88% along c, a contrast of 10 points.", "The absorption of a small sphere of it in water has no strong, clear peak between 0.5 and 5 eV, but rises to 60 μm² per μm³ by 5 eV. The sphere's plasmon needs ε₁ near −3.5 and a small ε₂."]}, "run_times": {"this_property": ["r²SCAN single point with independent-particle optics (4 atoms, 640 k-points, 320-point k-mesh for the optics, 53 bands, k·p interpolation between the k-points): 18 s on 4 vCPUs (AMD EPYC)."]}}